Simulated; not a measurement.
{"formula": "CuPt3O8", "space_group": "R-3m", "property": "orbital make-up of the electronic states", "method": {"name": "r²SCAN+U+rVV10 (U = 3 eV on Cu), with Löwdin's projections of the states", "program": "our DFT code", "known_error": "In our tests on eleven compounds of Cr to Ni, VASP's U, which acts on other orbitals than our DFT code's, gave the d states 1 to 9 points more of the valence edge, in one made the lowest empty state another band's, and moved the d states' centre up by up to 0.4 eV and the anion's p down by up to 0.6 in the five where those were compared, while another choice of orbitals often changes a share by 10 to 60% of itself."}, "notes": ["Our DFT code projects the states on free atoms' orbitals, made orthogonal by Löwdin's method, and our own script averages over energy, so counts and shares are approximate.", "A shell's centre is the mean energy of the middle 80% of its filled states, over all its element's atoms, and its marks are the means around their 10% and 90% points. Its count includes its share of the bonds, so a formally empty shell has one too.", "What a shell has below the lowest energy that is counted, as in the 2s bands of N, O and F, is left out, so its count can be short.", "Energies are from the Fermi level, and states are counted down to −12 eV. A shell may have gaps between its marks, so its centre is a mean and needn't be a level. Weight in a distant band can pull a mark far out, and the centre too.", "The U lowers the filled states of the shell that it acts on and raises the empty ones, so these figures depend on its size.", "Densities of states are of both spins, and are converged to about 5%, except beside narrow peaks and in dips. Those at the Fermi level are averaged over about 0.1 eV, so beside a steep edge they take in its tail.", "The rest of the states lies in shells that aren't named, such as most elements' outer s, or in no orbital, as between the atoms. Most metals' empty p shells aren't projected on, so their neighbours' counts and shares take in part of that weight.", "These states are calculated without spin–orbit coupling, which would split Pt 5d.", "The remaining notes are on the crystal's structure and ground state.", "The ground state's two gaps alone don't show whether spin–orbit coupling has inverted the bands.", "r²SCAN+U+rVV10 can choose the wrong magnetic order, or give one to a crystal that really has none."], "caution": "The crystal's structure or ground state is in some doubt; see the notes after the results.", "values": {"filled_shells": {"Cu 3d": {"electrons_per_atom": 9.1, "centre_eV": -4.26, "lower_mark_eV": -6.5, "upper_mark_eV": -2.1}, "Pt 5d": {"electrons_per_atom": 7.5, "centre_eV": -3.96, "lower_mark_eV": -7.3, "upper_mark_eV": -0.8}, "O 2p": {"electrons_per_atom": 4.8, "centre_eV": -3.79, "lower_mark_eV": -7.0, "upper_mark_eV": -0.8}}, "states_at_the_fermi_level_per_eV_per_atom": 0.01, "mean_states_per_eV_per_atom_in_ranges_from_the_fermi_level": {"−1.5 to 0 eV": 0.76, "−0.3 to 0 eV": 0.22, "0 to 0.3 eV": 0.11, "0 to 1.5 eV": 0.17}, "shares_at_the_fermi_level_percent": {"O 2p": 54, "Pt 5d": 36, "Cu 3d": 5, "the rest": 5}, "states_at_the_fermi_level_per_eV_per_atom_of_its_element": {"Cu 3d": 0.006, "Pt 5d": 0.015, "O 2p": 0.008}}, "structure": {"cell": {"a": 6.149, "c": 12.678}, "sites": [["Cu", "3a", 0, 0, 0], ["Pt", "9e", 0.5, 0, 0], ["O", "6c", 0, 0, 0.2569], ["O", "18h", 0.1637, 0.8363, 0.593]], "relaxed_in": "r²SCAN+U+rVV10 (U = 3 eV on Cu)", "starting_structure": "a calculated one from the Alexandria database"}, "ground_state": {"method": "r²SCAN+U+rVV10", "program": "our DFT code", "energy_above_hull_meV_per_atom": 122, "magnetic_order": "antiferromagnetic"}, "notes_on_the_results": {"notes": ["Within 1.5 eV of the Fermi level the density of states, per eV and atom and averaged over about 0.1 eV, is highest (1.08) at −1.10 eV. Unaveraged, it is under 0.002, as in a gap or a very light band, from about +0.43 to +0.92 eV.", "The remaining notes are on the crystal's structure and ground state.", "The electrons with a U may settle in several states, and this is the lowest that a search found in this cell.", "The crystal comes out as a metal with its U, which suits insulators: a U favours moments, and an order of charges or orbitals that would open a gap can be missed."]}, "run_times": {"this_property": ["Our DFT code, r²SCAN+U+rVV10 single point with density of states (24 atoms, 6×6×6 k-mesh, 13×13×13 k-mesh for the density of states, spin-polarised): 1.8 min on 16 vCPUs (AMD EPYC)."]}}